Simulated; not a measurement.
{"series": "AlN with n Zn on cation sites and n Hf on cation sites, in a cell of 48 formula units, stress-free", "what_changes": "the number n", "about": "These values are gathered from the members' own records, and the series may have further members that aren't given here. A pair of members is compared in the methods that have both. The methods disagree on it if two put it in opposite orders, each by more than any stated margin, and it's otherwise too close to tell if one is within that margin. Signs are counted likewise. A percentage is null where the mean size is within the margin. Agreement between methods doesn't show that they're right.", "quantities": [{"quantity": "the rock salt phase's energy over the wurtzite phase's, in meV per formula unit", "methods_and_checks": ["DFT, from structures that the learned potential PET-MAD proposed. Each semilocal functional has its own relaxations, and any other method is a single point on those of r²SCAN+rVV10. Rock salt's cations are always quasi-random. The nearest checks against measurements follow, for r²SCAN+rVV10. The dopant's share past which rock salt is lower than wurtzite, against where it first appears in films: 33% off on 4 values (mark 25%). This missed our marks. It's 49% against 35 to 40% in AlScN, 37% against 58% in ZnMgO, and 19% against 30% in AlCrN."], "members": [{"member": "n = 0 (Al48N48)", "r²SCAN+rVV10": 300.9, "r²SCAN": 342.2, "PBEsol": 208.7, "LDA": 194.0, "HSE06": 290.4, "RPA@r²SCAN": 313.4}, {"member": "n = 2 (Al44Zn2Hf2N48)", "r²SCAN+rVV10": 308.5, "r²SCAN": 351.2, "PBEsol": 219.7, "LDA": 207.7, "HSE06": 301.6}, {"member": "n = 4 (Al40Zn4Hf4N48)", "r²SCAN+rVV10": 285.4, "r²SCAN": 329.4, "PBEsol": 202.5, "LDA": 191.6, "HSE06": 283.2}, {"member": "n = 6 (Al36Zn6Hf6N48)", "r²SCAN+rVV10": 254.9, "r²SCAN": 300.2, "PBEsol": 178.8, "LDA": 168.9, "HSE06": 256.6}, {"member": "n = 8 (Al32Zn8Hf8N48)", "r²SCAN+rVV10": 247.2, "r²SCAN": 293.8, "PBEsol": 177.4, "LDA": 168.1, "HSE06": 252.9}, {"member": "n = 12 (Al24Zn12Hf12N48)", "r²SCAN+rVV10": 185.6, "r²SCAN": 233.8, "PBEsol": 133.4, "LDA": 125.8, "HSE06": 198.2}], "agreement": {"margin": 2.0, "all methods": {"on_each_member's_sign": {"agree": 6, "disagree": 0}, "on_each_pair's_order": {"agree": 14, "disagree": 0, "too_close_to_tell": 1}}, "r²SCAN against r²SCAN+rVV10": {"on_each_member's_sign": {"agree": 6, "disagree": 0}, "on_each_pair's_order": {"agree": 15, "disagree": 0}, "mean_difference": 44.7, "mean_absolute_difference_as_percent_of_the_mean_size": 16.9, "mean_absolute_difference_in_changes_between_members_as_percent_of_their_mean_size": 5.9}, "PBEsol against r²SCAN+rVV10": {"on_each_member's_sign": {"agree": 6, "disagree": 0}, "on_each_pair's_order": {"agree": 14, "disagree": 0, "too_close_to_tell": 1}, "mean_difference": -77.0, "mean_absolute_difference_as_percent_of_the_mean_size": 29.2, "mean_absolute_difference_in_changes_between_members_as_percent_of_their_mean_size": 32.7}, "LDA against r²SCAN+rVV10": {"on_each_member's_sign": {"agree": 6, "disagree": 0}, "on_each_pair's_order": {"agree": 14, "disagree": 0, "too_close_to_tell": 1}, "mean_difference": -87.7, "mean_absolute_difference_as_percent_of_the_mean_size": 33.3, "mean_absolute_difference_in_changes_between_members_as_percent_of_their_mean_size": 38.3}, "HSE06 against r²SCAN+rVV10": {"on_each_member's_sign": {"agree": 6, "disagree": 0}, "on_each_pair's_order": {"agree": 15, "disagree": 0}, "mean_difference": 0.0667, "mean_absolute_difference_as_percent_of_the_mean_size": 2.5, "mean_absolute_difference_in_changes_between_members_as_percent_of_their_mean_size": 19.5}}}, {"quantity": "the wurtzite phase's gap, in eV", "methods_and_checks": ["DFT, from structures that the learned potential PET-MAD proposed. Each semilocal functional has its own relaxations, and any other method is a single point on those of r²SCAN+rVV10. The gap counts a defect's level. The nearest checks against measurements follow. The HSE06 gap, against AlScN, AlBN, AlYN and ZnMgO films: 12% off on 13 values (mark 10%); the changes are 39% off; 7 of 8 go the right way. This missed our marks."], "members": [{"member": "n = 0 (Al48N48)", "r²SCAN+rVV10": 4.89, "r²SCAN": 4.9, "PBEsol": 4.11, "LDA": 4.42, "HSE06": 5.63, "G₀W₀@r²SCAN": 6.42}, {"member": "n = 2 (Al44Zn2Hf2N48)", "r²SCAN+rVV10": 4.21, "r²SCAN": 4.22, "PBEsol": 3.54, "LDA": 3.74, "HSE06": 5.0}, {"member": "n = 4 (Al40Zn4Hf4N48)", "r²SCAN+rVV10": 2.91, "r²SCAN": 2.94, "PBEsol": 2.51, "LDA": 2.49, "HSE06": 3.74}, {"member": "n = 6 (Al36Zn6Hf6N48)", "r²SCAN+rVV10": 2.28, "r²SCAN": 2.31, "PBEsol": 1.92, "LDA": 1.88, "HSE06": 3.1}, {"member": "n = 8 (Al32Zn8Hf8N48)", "r²SCAN+rVV10": 2.39, "r²SCAN": 2.43, "PBEsol": 2.02, "LDA": 1.98, "HSE06": 3.2}, {"member": "n = 12 (Al24Zn12Hf12N48)", "r²SCAN+rVV10": 2.14, "r²SCAN": 2.17, "PBEsol": 1.79, "LDA": 1.75, "HSE06": 2.93}], "agreement": {"margin": 0.03, "all methods": {"on_each_member's_sign": {"agree": 6, "disagree": 0}, "on_each_pair's_order": {"agree": 15, "disagree": 0}}, "r²SCAN against r²SCAN+rVV10": {"on_each_member's_sign": {"agree": 6, "disagree": 0}, "on_each_pair's_order": {"agree": 15, "disagree": 0}, "mean_difference": 0.025, "mean_absolute_difference_as_percent_of_the_mean_size": 0.8, "mean_absolute_difference_in_changes_between_members_as_percent_of_their_mean_size": 1.0}, "PBEsol against r²SCAN+rVV10": {"on_each_member's_sign": {"agree": 6, "disagree": 0}, "on_each_pair's_order": {"agree": 15, "disagree": 0}, "mean_difference": -0.488, "mean_absolute_difference_as_percent_of_the_mean_size": 15.6, "mean_absolute_difference_in_changes_between_members_as_percent_of_their_mean_size": 15.5}, "LDA against r²SCAN+rVV10": {"on_each_member's_sign": {"agree": 6, "disagree": 0}, "on_each_pair's_order": {"agree": 15, "disagree": 0}, "mean_difference": -0.427, "mean_absolute_difference_as_percent_of_the_mean_size": 13.6, "mean_absolute_difference_in_changes_between_members_as_percent_of_their_mean_size": 3.1}, "HSE06 against r²SCAN+rVV10": {"on_each_member's_sign": {"agree": 6, "disagree": 0}, "on_each_pair's_order": {"agree": 15, "disagree": 0}, "mean_difference": 0.797, "mean_absolute_difference_as_percent_of_the_mean_size": 25.4, "mean_absolute_difference_in_changes_between_members_as_percent_of_their_mean_size": 2.8}}}, {"quantity": "the barrier to uniform reversal by the layered hexagonal structure, in meV per formula unit", "methods_and_checks": ["DFT, from structures that the learned potential PET-MAD proposed. Each semilocal functional has its own relaxations, and any other method is a single point on those of r²SCAN+rVV10. A barrier is its top over the starting state, so it leaves out the larger climb from any lower structure on the way. Barriers have no measured values. The nearest checks against measurements follow, for r²SCAN+rVV10. The steepest slope of a uniform reversal's energy against its polarisation, in stress-free cells, against alloy films' coercive fields: 4.0 times as large on 9 values (mark 50%). This missed our marks. In clamped AlScN it's 6 times. Films switch by nuclei and moving walls. That slope's relative changes, against those of coercive fields: the changes are 39% off; 12 of 14 go the right way. This met our marks."], "members": [{"member": "n = 0 (Al48N48)", "r²SCAN+rVV10": 226.2, "r²SCAN": 234.8, "PBEsol": 194.5, "LDA": 194.1, "HSE06": 223.6, "RPA@r²SCAN": 243.0}, {"member": "n = 2 (Al44Zn2Hf2N48)", "r²SCAN+rVV10": 207.9, "r²SCAN": 217.0, "PBEsol": 176.1, "LDA": 175.2, "HSE06": 205.1}, {"member": "n = 4 (Al40Zn4Hf4N48)", "r²SCAN+rVV10": 186.2, "r²SCAN": 196.1, "PBEsol": 154.7, "LDA": 153.4, "HSE06": 183.7}, {"member": "n = 6 (Al36Zn6Hf6N48)", "r²SCAN+rVV10": 165.9, "r²SCAN": 175.6, "PBEsol": 135.7, "LDA": 134.4, "HSE06": 163.5}, {"member": "n = 8 (Al32Zn8Hf8N48)", "r²SCAN+rVV10": 162.3, "r²SCAN": 172.4, "PBEsol": 132.0, "LDA": 130.8, "HSE06": 160.0}, {"member": "n = 12 (Al24Zn12Hf12N48)", "r²SCAN+rVV10": 115.6, "r²SCAN": 125.2, "PBEsol": 90.1, "LDA": 89.0, "HSE06": 113.5}], "agreement": {"margin": 2.0, "all methods": {"on_each_member's_sign": {"agree": 6, "disagree": 0}, "on_each_pair's_order": {"agree": 15, "disagree": 0}}, "r²SCAN against r²SCAN+rVV10": {"on_each_member's_sign": {"agree": 6, "disagree": 0}, "on_each_pair's_order": {"agree": 15, "disagree": 0}, "mean_difference": 9.5, "mean_absolute_difference_as_percent_of_the_mean_size": 5.4, "mean_absolute_difference_in_changes_between_members_as_percent_of_their_mean_size": 1.4}, "PBEsol against r²SCAN+rVV10": {"on_each_member's_sign": {"agree": 6, "disagree": 0}, "on_each_pair's_order": {"agree": 15, "disagree": 0}, "mean_difference": -30.2, "mean_absolute_difference_as_percent_of_the_mean_size": 17.0, "mean_absolute_difference_in_changes_between_members_as_percent_of_their_mean_size": 5.2}, "LDA against r²SCAN+rVV10": {"on_each_member's_sign": {"agree": 6, "disagree": 0}, "on_each_pair's_order": {"agree": 15, "disagree": 0}, "mean_difference": -31.2, "mean_absolute_difference_as_percent_of_the_mean_size": 17.6, "mean_absolute_difference_in_changes_between_members_as_percent_of_their_mean_size": 5.0}, "HSE06 against r²SCAN+rVV10": {"on_each_member's_sign": {"agree": 6, "disagree": 0}, "on_each_pair's_order": {"agree": 15, "disagree": 0}, "mean_difference": -2.45, "mean_absolute_difference_as_percent_of_the_mean_size": 1.4, "mean_absolute_difference_in_changes_between_members_as_percent_of_their_mean_size": 0.6}}}, {"quantity": "the barrier on the lowest free path found, in meV per formula unit", "methods_and_checks": ["DFT, from structures that the learned potential PET-MAD proposed. Each semilocal functional has its own relaxations, and any other method is a single point on those of r²SCAN+rVV10. A barrier is its top over the starting state, so it leaves out the larger climb from any lower structure on the way. On a free path the rows of atoms needn't reverse in step, so its barrier depends on the cell's size. The main method is r²SCAN+rVV10. The other methods have only the saddle that is highest in the main one. Barriers have no measured values. The nearest checks against measurements follow, for r²SCAN+rVV10. The steepest slope of a uniform reversal's energy against its polarisation, in stress-free cells, against alloy films' coercive fields: 4.0 times as large on 9 values (mark 50%). This missed our marks. In clamped AlScN it's 6 times. Films switch by nuclei and moving walls. That slope's relative changes, against those of coercive fields: the changes are 39% off; 12 of 14 go the right way. This met our marks."], "members": [{"member": "n = 0 (Al48N48)", "r²SCAN+rVV10": 95.0, "r²SCAN": 91.4, "PBEsol": 92.5, "LDA": 96.0, "HSE06": 92.0}, {"member": "n = 2 (Al44Zn2Hf2N48)", "r²SCAN+rVV10": 84.7, "r²SCAN": 81.0, "PBEsol": 82.8, "LDA": 86.3, "HSE06": 81.5}, {"member": "n = 4 (Al40Zn4Hf4N48)", "r²SCAN+rVV10": 83.5, "r²SCAN": 80.4, "PBEsol": 80.7, "LDA": 83.7, "HSE06": 79.6}, {"member": "n = 6 (Al36Zn6Hf6N48)", "r²SCAN+rVV10": 70.7, "r²SCAN": 68.8, "PBEsol": 67.9, "LDA": 70.3, "HSE06": 66.8}, {"member": "n = 8 (Al32Zn8Hf8N48)", "r²SCAN+rVV10": 73.7, "r²SCAN": 69.9, "PBEsol": 70.8, "LDA": 74.2, "HSE06": 67.6}, {"member": "n = 12 (Al24Zn12Hf12N48)", "note": "Its own record lists a doubt. In r²SCAN no saddle was found near the free path's top, so it has no value there.", "r²SCAN+rVV10": 65.0, "PBEsol": 60.4, "LDA": 63.7, "HSE06": 59.3}], "agreement": {"margin": 2.0, "all methods": {"on_each_member's_sign": {"agree": 6, "disagree": 0}, "on_each_pair's_order": {"agree": 13, "disagree": 0, "too_close_to_tell": 2}}, "PBEsol against r²SCAN+rVV10": {"on_each_member's_sign": {"agree": 6, "disagree": 0}, "on_each_pair's_order": {"agree": 14, "disagree": 0, "too_close_to_tell": 1}, "mean_difference": -2.92, "mean_absolute_difference_as_percent_of_the_mean_size": 3.7, "mean_absolute_difference_in_changes_between_members_as_percent_of_their_mean_size": 7.3}, "LDA against r²SCAN+rVV10": {"on_each_member's_sign": {"agree": 6, "disagree": 0}, "on_each_pair's_order": {"agree": 14, "disagree": 0, "too_close_to_tell": 1}, "mean_difference": 0.267, "mean_absolute_difference_as_percent_of_the_mean_size": 1.1, "mean_absolute_difference_in_changes_between_members_as_percent_of_their_mean_size": 9.4}, "HSE06 against r²SCAN+rVV10": {"on_each_member's_sign": {"agree": 6, "disagree": 0}, "on_each_pair's_order": {"agree": 13, "disagree": 0, "too_close_to_tell": 2}, "mean_difference": -4.3, "mean_absolute_difference_as_percent_of_the_mean_size": 5.5, "mean_absolute_difference_in_changes_between_members_as_percent_of_their_mean_size": 11.4}, "r²SCAN against r²SCAN+rVV10": {"on_each_member's_sign": {"agree": 5, "disagree": 0}, "on_each_pair's_order": {"agree": 8, "disagree": 0, "too_close_to_tell": 2}, "mean_difference": -3.22, "mean_absolute_difference_as_percent_of_the_mean_size": 3.9, "mean_absolute_difference_in_changes_between_members_as_percent_of_their_mean_size": 7.4}}}, {"quantity": "the polarisation that reverses by the layered hexagonal structure, in μC/cm²", "methods_and_checks": ["DFT, from structures that the learned potential PET-MAD proposed. Each semilocal functional has its own relaxations, and any other method is a single point on those of r²SCAN+rVV10. The nearest checks against measurements follow, for r²SCAN+rVV10. The polarisation, against the remanent one of AlScN, AlBN, AlYN, AlGdN, GaScN and ZnMgO films: 7% off on 15 values (mark 10%); the changes are 37% off; 6 of 6 go the right way. This met our marks."], "members": [{"member": "n = 0 (Al48N48)", "r²SCAN+rVV10": 135.0, "r²SCAN": 134.7, "PBEsol": 133.8, "LDA": 136.0}, {"member": "n = 2 (Al44Zn2Hf2N48)", "r²SCAN+rVV10": 131.5, "r²SCAN": 131.3, "PBEsol": 130.5, "LDA": 132.6}, {"member": "n = 4 (Al40Zn4Hf4N48)", "r²SCAN+rVV10": 125.5, "r²SCAN": 125.4, "PBEsol": 124.4, "LDA": 126.3}, {"member": "n = 6 (Al36Zn6Hf6N48)", "r²SCAN+rVV10": 121.7, "r²SCAN": 121.7, "PBEsol": 120.7, "LDA": 122.3}, {"member": "n = 8 (Al32Zn8Hf8N48)", "r²SCAN+rVV10": 120.5, "r²SCAN": 120.6, "PBEsol": 119.7, "LDA": 121.2}, {"member": "n = 12 (Al24Zn12Hf12N48)", "r²SCAN+rVV10": 110.7, "r²SCAN": 111.3, "PBEsol": 109.4, "LDA": 110.2}], "agreement": {"margin": 0.3, "all methods": {"on_each_member's_sign": {"agree": 6, "disagree": 0}, "on_each_pair's_order": {"agree": 15, "disagree": 0}}, "r²SCAN against r²SCAN+rVV10": {"on_each_member's_sign": {"agree": 6, "disagree": 0}, "on_each_pair's_order": {"agree": 15, "disagree": 0}, "mean_difference": 0.0167, "mean_absolute_difference_as_percent_of_the_mean_size": 0.2, "mean_absolute_difference_in_changes_between_members_as_percent_of_their_mean_size": 3.5}, "PBEsol against r²SCAN+rVV10": {"on_each_member's_sign": {"agree": 6, "disagree": 0}, "on_each_pair's_order": {"agree": 15, "disagree": 0}, "mean_difference": -1.07, "mean_absolute_difference_as_percent_of_the_mean_size": 0.9, "mean_absolute_difference_in_changes_between_members_as_percent_of_their_mean_size": 2.0}, "LDA against r²SCAN+rVV10": {"on_each_member's_sign": {"agree": 6, "disagree": 0}, "on_each_pair's_order": {"agree": 15, "disagree": 0}, "mean_difference": 0.617, "mean_absolute_difference_as_percent_of_the_mean_size": 0.6, "mean_absolute_difference_in_changes_between_members_as_percent_of_their_mean_size": 5.9}}}]}